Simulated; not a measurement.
{"film": "amorphous In–Ga–Zn oxide (In:Ga:Zn = 1:4:1)", "defect": "one added H", "method": "Plane-wave PAW DFT in VASP 6.6.1, with the potentials In_d, Ga_d_GW, Zn, O and H, at 450 eV, in a periodic amorphous cell of about 72 metal atoms, made self-consistent at the one k-point (¼, ¼, ¼). Each run begins with a rough one in PBEsol, which in a charged cell gives a BRMIX warning, as it starts from neutral atoms. Every run is a single point at a structure that r²SCAN relaxed in our DFT code, in a cell that a learned potential had quenched. A defect's structure is a minimum from a search about one site. It needn't be the lowest there, nor its charge the stable one. The cell has one defect for about 100 O, and a uniform background cancels any charge. Its O are matched to the perfect film's by the least movement, which also names any vacant site, and a distance from the defect is from the nearest of that site and its H. r²SCAN and LAK are meta-GGAs, and HSE06 is a screened hybrid. A shift is a core electron's binding energy, as XPS sees it, less its element's mean in the perfect cell. An initial-state shift has no hole, and is that of the depth of r²SCAN's 1s level, for the metals too. A shift with the hole comes from the cost in total energy of taking an electron from one atom's O 1s, In 3d, Ga 2p or Zn 2p shell and out of the cell, while the valence electrons relax, without spin, and the atoms and the other core electrons are held. That cost less the 1s level's depth is set against its mean over eight O, or two atoms of that metal, drawn at random from the perfect cell, and the difference is added to the initial-state shift. A defect's cell is aligned with the perfect one on the levels of the half of the atoms that lie furthest from the defect. The atoms described are any hydroxyl's O, the nearest metal to any H on metal and, where electrons are trapped, the nearby metal or pair of metals whose spheres gain most s electrons in r²SCAN. Beside an H, those must also match the metals that hold the electrons in our DFT code. If that leaves no O or no metal, the most changed one is added, which is that within 4 Å whose 1s level the defect moves most, up or down. In, Ga and Zn count as bonded to O within 2.65, 2.35 and 2.5 Å, and to H within 2.45, 2.2 and 2.25, and H to O within 1.3.", "film's_making": "The film is modelled by 8 cubic, periodic and stoichiometric cells of 174 atoms, with no surface and no hydrogen of their own. A learned potential cooled each from a melt, at 10 K/ps from 1,900 to 700 K, at no pressure. r²SCAN relaxed the cells to zero pressure, though a cube keeps a shear stress of about 1 GPa, and aged them: it put a vacancy (neutral, and +2) or a proton at each O, or a hydride beside each metal atom, relaxed, undid that and relaxed again, and kept any form that was over 0.04 eV lower with no O–O or metal–metal bond. A wider search can still find lower ones. A sputtered or ALD film isn't made so, and its structure may differ.", "known_errors": "An initial-state shift can have the wrong sign beside a defect: in our first 450 or so defects, r²SCAN's hole added 0.4 to 1.0 eV at a hydroxyl, and took 0.3 to 1.0 eV from a metal with trapped electrons, 0.2 ± 0.1 from a hydride's metal and 0.1 ± 0.2 from an O beside a vacancy. Beside a charged defect that was alone, with no free carriers, the shifts would be roughly 0.2 eV higher for each positive charge and lower for each negative one, which can be 100% of them, and that isn't added. The few drawn atoms leave the zero of the shifts with a hole unsure by about 0.04 eV, or 8% of a shift of 0.5 eV. In five defects' cells, a cutoff of 600 eV or four k-points moved r²SCAN's shifts by at most 0.01 eV, or 2% of their mean size. Between gases, such shifts were within about 5% of those of PySCF with all electrons, though each metal had only two or three gases. No larger cell was tried, and no second code has repeated a film.", "lab_check": "Against hydroxyls' measured O 1s shifts in eight crystalline hydroxides and oxyhydroxides, r²SCAN's were 14% (0.16 eV) off on average, mostly too small, which passes our bar of 25%. LAK's and HSE06's were 12% off. In amorphous InGaZnO₄, ZnGa₂O₄ and ZnAl₂O₄, seven separations of O 1s from a metal's line, less the same in that metal's own oxide, were 92% (0.23 eV) off in r²SCAN, which misses that bar, though the sources themselves scatter by 0.1 to 0.3 eV. The shifts of metal–metal bonds in GaSe and InSe had the right sign and were 33% too small, but are too few for a test. No shift at a vacancy or a hydride was checked.", "series": "XPS shifts: added H atoms in amorphous In–Ga–Zn oxide (In:Ga:Zn = 1:4:1)", "cell": {"name": "cell 7, site 170", "atoms_with_no_defect": "In12 Ga48 Zn12 O102", "side_Å": 12.89, "film's_density_g/cm³": 5.53}, "charge": "−1", "hydrogen_is": "a hydroxyl", "atoms_within_4_Å_of_the_defect_or_described_below,_by_their_numbers_in_this_cell,_xyz_in_Å": "H 174: 0.00 0.00 0.00; O 142: 0.18 0.88 -0.38; O 155: -1.64 0.23 1.31; O 148: 1.52 -1.49 -0.56; Zn 68: -1.15 0.60 -1.90; Ga 13: -0.84 1.91 1.03; In 0: 2.43 0.47 -0.48; Ga 27: 1.64 -1.91 1.24; O 87: 2.52 -0.31 1.58; Ga 22: -1.32 -1.17 2.44; O 151: -2.83 -0.26 -1.11; O 170: 0.05 -2.31 2.02; O 74: 0.23 1.81 2.53; O 107: -0.44 -0.98 -2.95; O 123: 2.39 2.37 0.53; Ga 56: -3.38 -0.40 0.67; In 5: 0.69 -2.62 -2.18; O 172: -0.09 3.66 0.37; O 138: -2.46 2.73 0.56; O 83: 2.73 0.87 -2.57; Ga 32: 1.86 2.58 2.34; O 79: -3.00 -1.76 1.93; In 4: -0.63 2.70 -3.28", "about_this_form": ["Its H is bonded as at charge +1, and metals nearby trap the two further electrons. Except in Ga-rich films with no In, such forms nearly always lie over their site's form at +1 in HSE06, even with the Fermi level at the conduction edge."], "atoms": [{"line": "O 1s of atom 142", "is": "a hydroxyl's O", "neighbours_(and_how_many_O_each_metal_has)": "Ga at 2.02 Å (5 O), Zn at 2.04 Å (3 O), In at 2.29 Å (6 O); H at 0.974 Å", "from_the_defect_Å": 0.97, "in_the_perfect_film": "Ga at 2.00 Å (5 O), Zn at 2.02 Å (5 O), In at 2.12 Å (5 O), In at 2.32 Å (6 O)", "moved_from_there_Å": 0.68, "initial-state_shift_in_r²SCAN_eV": 0.89, "of_which_the_change_from_the_perfect_film_eV": 0.63, "shift_with_the_hole_eV": {"r²SCAN": 1.33, "LAK": 1.43, "HSE06": 1.33}}, {"line": "In 3d of atom 4", "is": "a metal with a share of the trapped electrons", "neighbours": "O at 2.17, 2.19, 2.29 and 2.32 Å; nearest metal Zn at 2.57 Å", "from_the_defect_Å": 4.3, "in_the_perfect_film": "O at 2.05, 2.07, 2.12, 2.33 and 2.44 Å; nearest metal Zn at 3.07 Å", "moved_from_there_Å": 0.78, "s_electrons_gained_in_r²SCAN": 0.19, "initial-state_shift_in_r²SCAN_eV": -0.12, "of_which_the_change_from_the_perfect_film_eV": -0.79, "shift_with_the_hole_eV": {"r²SCAN": -0.53, "LAK": -0.56, "HSE06": -0.62}}, {"line": "Zn 2p of atom 68", "is": "a metal with a share of the trapped electrons", "neighbours": "O at 2.02, 2.04 and 2.04 Å; nearest metal In at 2.57 Å", "from_the_defect_Å": 2.3, "in_the_perfect_film": "O at 2.02, 2.02, 2.03, 2.07 and 2.16 Å; nearest metal Ga at 2.96 Å", "moved_from_there_Å": 1.57, "s_electrons_gained_in_r²SCAN": 0.11, "initial-state_shift_in_r²SCAN_eV": 0.73, "of_which_the_change_from_the_perfect_film_eV": 0.55, "shift_with_the_hole_eV": {"r²SCAN": 0.08, "LAK": 0.04, "HSE06": 0.02}}], "other_atoms_within_4_Å": {"columns": "the atom (and its neighbours), its distance from the defect in Å, its initial-state shift in r²SCAN, and the change in that from the perfect film, in eV", "rows": ["O 155 (Ga3, was Ga3Zn) 2.11 -0.65 -0.52", "O 148 (In2Ga, was In2GaZn) 2.20 -0.23 -0.48", "Ga 13 (5 O) 2.33 -0.26 -0.06", "In 0 (6 O) 2.52 0.25 -0.25", "Ga 27 (4 O) 2.81 -0.06 -0.17", "O 87 (InGa2) 2.98 -0.06 -0.16", "Ga 22 (4 O) 3.01 -0.38 -0.18", "O 151 (Ga2Zn) 3.05 0.01 0.17", "O 170 (Ga2Zn) 3.07 0.02 -0.05", "O 74 (Ga2Zn) 3.12 -0.21 -0.06", "O 107 (InGaZn) 3.14 -0.02 -0.17", "O 123 (In2Ga2) 3.41 0.15 -0.10", "Ga 56 (5 O) 3.47 -0.39 -0.07", "In 5 (5 O) 3.48 -0.13 -0.13", "O 172 (Ga4) 3.67 -0.03 0.16", "O 138 (Ga3) 3.72 -0.18 0.06", "O 83 (InGa2) 3.85 0.01 -0.02", "Ga 32 (4 O) 3.95 -0.07 0.02", "O 79 (Ga2Zn) 3.98 -0.15 -0.16"]}, "initial-state_shifts_in_r²SCAN_of_the_cell's_101_O_other_than_a_hydroxyl's": {"mean_change_from_the_perfect_film_of_the_12_within_4_Å_eV": -0.11, "greatest_eV": {"here": 1.23, "at_the_same_sites_in_the_perfect_film": 1.22}, "number_over_+0.8_eV": {"here": 2, "at_the_same_sites_in_the_perfect_film": 3}}, "rough_addition_to_the_shifts_beside_the_defect_if_it_were_alone,_with_no_background_or_free_carriers,_as_a_point_charge_in_the_film's_calculated_static_permittivity_eV": -0.22, "mean_seconds_for_one_hole_on_16_vCPUs,_with_the_last_two_starting_from_r²SCAN's_orbitals": {"the start in PBEsol": 323, "r²SCAN": 536, "LAK": 584, "HSE06": 3400}, "run_times": ["r²SCAN ground state, with core levels and field gradients, in VASP, 2 runs (174 to 175 atoms): 881 to 909 s each on 16 vCPUs (AMD EPYC).", "single points with a core hole in r²SCAN, then LAK, then HSE06, in VASP, 3 runs (175 atoms): 4,250 to 5,277 s each on 16 vCPUs (AMD EPYC, Intel Xeon).", "LAK ground state, with core levels and field gradients, in VASP (175 atoms): 952 s on 16 vCPUs (Intel Xeon).", "HSE06 ground state, with core levels and field gradients, in VASP (175 atoms): 3,292 s on 16 vCPUs (AMD EPYC)."]}